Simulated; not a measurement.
{"formula": "InGaP2", "space_group": "P-4m2", "property": "second-order optical susceptibility", "method": {"name": "r²SCAN perturbation theory to third order, for the electrons at low frequency with the ions held", "program": "The DFT code, with our own scripts for the figures over directions", "known_error": "In our tests on CdTe, ZnGeP₂, GaAs and ZnO, whose gaps in r²SCAN are under 1.5 eV, the largest entries were 1.2, 1.2, 1.35 and 3.2 times those measured with infrared light (ZnO's by Zu et al., arXiv:2304.14532), and a smaller entry was far rougher."}, "notes": ["The response has local fields but no excitons, and keeps r²SCAN's own gap, which is about 1.4 eV on its k-mesh, though a mesh can miss the band edges.", "d is half of χ⁽²⁾, in Voigt's notation with x, y and z along a, b and c. Symmetry, and Kleinman's at low frequency, gives the entries that aren't listed, and all change sign in the inverted crystal.", "A powder's d is Kurtz and Perry's root mean square over orientations, which ignores phase matching. The largest d is a size, without its sign.", "A direction in square brackets is a lattice vector's.", "The remaining notes are on the crystal's structure and ground state.", "The gap in r²SCAN is typically 20 to 30% too narrow, by our tests."], "caution": "The crystal's structure or ground state is in some doubt; see the notes after the results.", "structure": {"cell": {"a": 4.002, "c": 5.718}, "sites": [["In", "1a", 0, 0, 0], ["Ga", "1c", 0.5, 0.5, 0.5], ["P", "2g", 0, 0.5, 0.2714]], "relaxed_in": "r²SCAN", "starting_structure": "an ordered model of a disordered alloy, made by putting other elements into a structure from the Materials Project or the Crystallography Open Database and relaxing it with the learned potential PET-OMat"}, "values": {"powder_d_pm_per_V": 48.6, "largest_d_with_pump_and_harmonic_polarised_alike_pm_per_V": 66.4, "light_polarised_for_that_d": "along [201]", "d_pm_per_V": {"d31": -57.5}, "refractive_indices_for_light_polarised": {"across c": 3.103, "along c": 3.118}, "miller_ratio_pm_per_V": 0.075}, "ground_state": {"method": "r²SCAN", "program": "dft", "energy_above_hull_meV_per_atom": 29, "magnetic_order": "none"}, "notes_on_the_results": {"notes": ["Miller's ratio is the powder's d over the cube of the mean linear susceptibility. The run bounds its own numerical error at 0.06 pm/V in an entry of d.", "The remaining notes are on the crystal's structure and ground state.", "Another structure of this formula, one from Alexandria in space group I-42d, lies 17 meV per atom below the crystal."]}, "run_times": {"this_property": ["r²SCAN DFPT Raman tensors and χ⁽²⁾ with their ground state (4 atoms, 144 k-points, 1,690-point k-mesh for the density and further k-points of its own for the field's response): 97 s on 16 vCPUs (AMD EPYC)."]}}